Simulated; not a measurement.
{"formula": "SrGaAlSe4", "space_group": "P4/nbm", "property": "relaxed structure and formation energy", "method": {"name": "r²SCAN+rVV10", "program": "dft", "known_error": "On compounds with a large volume per atom in our tests, it missed measured formation enthalpies by 0.06 eV per atom and volumes by 1.7% on average. Its competing phases and elements may have used any of our builds. Put on one zero, their energies agreed within 0.13 meV per atom in nine of ten, but about one magnetic run in fifty ended in another state."}, "notes": ["A learned potential took the relaxation's first steps, and DFT finished it. No distortion of lower symmetry was looked for, except any that an order of spins or orbitals brings, so the crystal may be unstable against one.", "The hull is built from a list of measured and predicted phases of these elements, in the same method. Most of those were relaxed by a learned potential and then loosely by DFT, which in a few left the potential's cell as it was.", "Our list of phases has no other structure of this formula, so none was compared.", "The gap in r²SCAN+rVV10 is typically 20 to 30% too narrow, by our tests."], "values": {"formation_energy_eV_per_atom": -1.343, "energy_above_hull_meV_per_atom": 8, "cohesive_energy_eV_per_atom": 4.13, "band_gap_eV": 2.26, "gap_is_direct": false, "least_direct_gap_eV": 2.6, "density_g_per_cm3": 4.48, "volume_Å3_per_atom": 26.48, "magnetic_order": "none", "dimensions_of_bonding": 3, "is_polar": false, "nearest_neighbours_Å": {"Al–Se": 2.4, "Ga–Se": 2.42, "Sr–Se": 3.26}, "neighbours": {"Sr": "8 Se at 3.26 Å", "Ga": "4 Se at 2.42 Å [GaSe₄ tetrahedron, angles 99 to 115°]", "Al": "4 Se at 2.40 Å [AlSe₄ tetrahedron, angles 101 to 114°]", "Se": "1 Al at 2.40 Å, 1 Ga at 2.42 Å (Al–Se–Ga 80°) and 2 Sr at 3.26 Å"}, "shortest_distances_of_other_pairs_Å": {"Ga–Al": 3.1, "Sr–Al": 3.87}, "lowest_mixture_of_other_formulas": [{"formula": "SrAl2Se4", "space_group": "Cccm", "share_of_atoms": 0.5, "formation_energy_eV_per_atom": -1.468, "structure_is_from": "the Materials Project"}, {"formula": "SrGa2Se4", "space_group": "Fddd", "share_of_atoms": 0.5, "formation_energy_eV_per_atom": -1.235, "structure_is_from": "OQMD"}], "energy_above_that_mixture_meV_per_atom": 8}, "structure": {"origin_choice": 2, "cell": {"a": 7.733, "c": 6.201}, "sites": [["Sr", "2a", 0.25, 0.25, 0], ["Ga", "2d", 0.75, 0.25, 0.5], ["Al", "2c", 0.75, 0.25, 0], ["Se", "8m", 0.0814, 0.9186, 0.2468]], "relaxed_in": "r²SCAN+rVV10", "before_relaxation": {"source": "a calculated one, made by putting other elements into a structure from the Materials Project or the Crystallography Open Database and relaxing it with the learned potential PET-OMat", "space_group": "P4/nbm", "origin_choice": 2, "cell": {"a": 7.875, "c": 6.276}, "sites": [["Sr", "2a", 0.25, 0.25, 0], ["Ga", "2d", 0.75, 0.25, 0.5], ["Al", "2c", 0.75, 0.25, 0], ["Se", "8m", 0.0824, 0.9176, 0.2444]]}}, "notes_on_the_results": {"notes": ["Through its 8 Se, Sr shares edges with 4 Sr and 4 Al, and corners with 8 Ga. Through its 4 Se, Ga shares edges with 2 Al, and corners with 8 Sr. Through its 4 Se, Al shares edges with 4 Sr and 2 Ga.", "The formation energy is relative to fcc Sr (ferromagnetic in r²SCAN+rVV10, unlike the real metal; the moments lower that metal by about 8 meV per Sr atom), α-Ga, fcc Al and trigonal Se.", "No moments survive from a start with parallel spins.", "The band gap is indirect, from a point near k = (0.26, 0.26, 0) to Z. The least direct gap lies at Z. Here k is in the reciprocal axes of the conventional cell."]}, "run_times": {"relaxation_and_ground_state": ["The learned potential PET-MAD, first guess at the structure, which DFT may not use (14 atoms): 12 s on 4 vCPUs (AMD EPYC).", "r²SCAN+rVV10 single point, 2 runs (14 atoms): 13 s (96 k-points) and 19 s (24 k-points, spin-polarised) on 4 vCPUs (AMD EPYC).", "r²SCAN+rVV10 relaxation (14 atoms, 24 k-points, 6 steps): 20 s on 4 vCPUs (AMD EPYC).", "r²SCAN+rVV10 single point with band energies (14 atoms, 36 k-points, bands at 37 k-points): 12 s on 16 vCPUs (AMD EPYC).", "r²SCAN+rVV10 single point with band energies, 2 runs (14 atoms, 36 k-points): 12 s (bands at 7 k-points) and 13 s (bands at 13 k-points) on 4 vCPUs (AMD EPYC).", "Together these used 9.1 vCPU-minutes."]}}